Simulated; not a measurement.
{"formula": "GdScO3", "space_group": "R-3", "property": "altermagnetism and spin splitting", "method": {"name": "r²SCAN", "program": "dft", "known_error": "Its classing of a given order agreed with a second analysis for all 137 antiferromagnets in our tests, so it is as sure as the calculated order and structure."}, "notes": ["The remaining notes are on the crystal's structure and ground state.", "The gap in r²SCAN is typically 20 to 30% too narrow, by our tests.", "r²SCAN can choose the wrong magnetic order, or give one to a crystal that really has none."], "structure": {"cell": {"a": 5.583, "c": 14.856}, "sites": [["Gd", "6c", 0, 0, 0.1352], ["Sc", "6c", 0, 0, 0.3509], ["O", "18f", 0.0266, 0.3072, 0.2539]], "relaxed_in": "r²SCAN", "starting_structure": "a calculated one from the Open Quantum Materials Database"}, "values": {"is_altermagnet": false, "largest_spin_moment_within_a_sphere_μB": 6.83}, "ground_state": {"method": "r²SCAN", "program": "dft", "energy_above_hull_meV_per_atom": 73, "magnetic_order": "antiferromagnetic"}, "notes_on_the_results": {"notes": ["In the calculated order, spins are opposed in all of the Gd–Gd pairs at 3.36 Å and in all at 4.02 Å. The real crystal's pattern can be another.", "It isn't an altermagnet, since an inversion takes one spin's atoms to the other's, which makes the two spins' bands the same at every k-point. None of the orders that were searched is one.", "The remaining notes are on the crystal's structure and ground state.", "The crystal lies 73 meV per atom above another structure of this formula, a measured one (COD 1539552) in space group Pnma."]}}